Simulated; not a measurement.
{"formula": "ScTiO3", "space_group": "R-3", "property": "surface energy and band edges", "of": {"face": "(0 0 0 1)", "termination": "Ti, with 3 O at 0.90 Å beneath it as cut"}, "method": {"name": "r²SCAN+U (U = 1.4 eV on Ti) on a slab", "program": "dft"}, "notes": ["The cut breaks 24.8 Ti–O (2.10 Å) bonds per nm², for the two new faces together.", "In the slab, the orbitals that have a U started from the crystal's own filling. The free atoms were slightly shaken. The outer ions' other fillings weren't searched, and one may lie lower.", "The slab is bare and stoichiometric. A learned potential (PET-OMat) chose its cut and starting positions, from which r²SCAN+U relaxed it.", "The remaining notes are on the crystal's structure and ground state.", "r²SCAN+U can choose the wrong magnetic order, or give one to a crystal that really has none.", "A U can give moments to a compound with one d electron that really has none, as it does the metal SrVO₃, and VO₂, whose ions really pair."], "caution": "Some of these results are doubtful; see the notes after them.", "structure": {"cell": {"a": 5.281, "c": 13.923}, "sites": [["Sc", "6c", 0, 0, 0.1443], ["Ti", "6c", 0, 0, 0.3501], ["O", "18f", 0.005, 0.3061, 0.2522]], "relaxed_in": "r²SCAN+U (U = 1.4 eV on Ti)", "starting_structure": "a calculated one from the Alexandria database", "slab": {"atoms": 40, "thickness_A": 18.6, "surface_cell": {"a": 5.28, "b": 5.28, "gamma": 120.0}}}, "values": {"surface_energy_J_per_m2": null, "ionisation_energy_eV": null, "electron_affinity_eV": null}, "ground_state": {"method": "r²SCAN+U", "program": "dft", "energy_above_hull_meV_per_atom": 33, "magnetic_order": "antiferromagnetic"}, "notes_on_the_results": {"notes": ["The slab, or the cell that it's set against, may not have kept the crystal's state of spins and orbitals. So its figures are unreliable, and none is given as a value."], "on_the_method": {"known_error": "None applies, since it gives no value."}}, "run_times": {"this_property": ["The learned potential PET-OMat, first guess at the structure, which DFT may not use (20 atoms): 7 s on 4 vCPUs (AMD EPYC).", "The learned potential PET-OMat, screening and relaxations of candidate slabs, 4 runs: from 58 s (at most 96 atoms, 1 face) to 6.2 min (at most 200 atoms, 8 faces) on 16 vCPUs, summing to 9.6 min.", "r²SCAN+U relaxation in a fixed cell, 8 runs (spin-polarised): from 61 s (20 atoms, 144 k-points, 6 steps) to 9.3 min (60 atoms, 25 k-points, cell with vacuum, 6 steps) on 16 vCPUs, summing to 35 min.", "r²SCAN+U relaxation in a fixed cell (20 atoms, 48 k-points, spin-polarised, 6 steps): 54 s on 4 vCPUs (AMD EPYC 9R45).", "r²SCAN+U single point, 3 runs (20 atoms, spin-polarised): from 23 s (56 k-points) to 47 s (48 k-points) on 4 vCPUs, summing to 96 s.", "r²SCAN+U single point, 7 runs (spin-polarised): from 17 s (20 atoms, 144 k-points) to 1.9 min (60 atoms, 12 k-points, cell with vacuum) on 16 vCPUs, summing to 7.5 min.", "r²SCAN+U single point with band energies (60 atoms, 36 k-points, bands at 38 k-points, spin-polarised, cell with vacuum): 7.7 min on 16 vCPUs (Intel Xeon).", "r²SCAN+U single point with band energies (20 atoms, 32 k-points, bands at 1 k-point, spin-polarised): 12 s on 4 vCPUs (Intel Xeon).", "HSE06 single point (20 atoms, 32 k-points, spin-polarised): 18 s on 16 vCPUs (Intel Xeon).", "HSE06 single point (40 atoms, 16 k-points, spin-polarised, cell with vacuum): 58 min on 16 vCPUs (AMD EPYC).", "Together these used 32 vCPU-hours.", "These runs were for 4 cuts of its faces together."]}}